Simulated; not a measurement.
{"subject": "Diffusion of C along the Σ9 (114)[1-10] symmetric tilt boundary of Au (fcc)", "series": ["Solutes and the host's own atoms diffusing along the Σ9 (114)[1-10] symmetric tilt boundary of Au (fcc), in which the moving element changes", "Diffusion of C along grain boundaries of Au (fcc), in which the boundary changes", "Diffusion of C along the Σ9 (114)[1-10] symmetric tilt boundary of metals, in which the host changes"], "method": "Plane-wave PAW r²SCAN, at a cutoff of 420 eV, with no spin–orbit coupling, zero-point energy, tunnelling or entropy. The periodic cell has 150 sites and one defect, 8.7 Å from its images. Its size is fixed, as are the atoms at its second boundary, 12.3 Å away. The perfect crystal's cell has 108 sites, and meshes that are about as dense. A learned potential proposed the defect's forms and the hops between them, some of several atoms at once, within about 4.5 Å of the boundary. An optimiser of ours then relaxed on r²SCAN's forces the forms that might be lowest, and the forms and saddles of the lowest routes, aiming at 0.03 eV/Å, on 3 k-points and with a Gaussian smearing of 0.25 eV. Those runs had no spin. Hops in which atoms pass from site to site in a ring round the cell were left out. Each relaxed hop was traced from end to end, in steps that move no atom by more than about 1 Å, so a short one may have no points but its ends and its top. No frequencies were calculated. Each energy is a single point on 23 k-points, with a search for lower electronic states, extrapolated from a smearing of 0.15 eV. There the program solves a few k-points and interpolates to the rest, and the search's trials take a coarser mesh. The other methods are such single points on r²SCAN's deciding structures, on 23 k-points, scaled to their own volume of Au: PBEsol (390 eV, lengths × 0.9893) and RPBE (390 eV, lengths × 1.0183). Lengths, charges and moments are r²SCAN's. A route is a chain of hops that carries C on without end, at least partly along the named direction, and its migration barrier is its highest point over that defect's lowest form. Each activation energy counts from the lowest state in its own cell, so where the boundary binds the mover it can have a higher one than the crystal and still carry more. An activation energy adds the cost of forming that defect from the lowest state of C in the same cell, with the host's atoms taken from or given to the perfect crystal. C was made to travel only as an interstitial.", "known_errors": "In random cases without a gap, a second search, twice as hard and on another potential, changed the easiest direction's value by 0.03 eV on average (2% of the mean value), and by over 0.1 eV in 4 of 32, and the other direction's by 0.02 eV on average (1% of the mean value), and by over 0.1 eV in 3 of 32. In tests, mostly of metals' grain boundaries, a new search in a cell of about twice the area changed the easiest direction's value by 0.15 eV on average (8% of the mean value), and by over 0.1 eV in 7 of 12, and the other direction's by 0.13 eV on average (6% of the mean value), and by over 0.1 eV in 3 of 11. One ordered boundary or interface at 0 K isn't a real one, which is more disordered and has many routes.", "lab_check": "This sort missed its lab check, of activation energies in metals. Differences between guests in one metal were off by 0.41 eV, or 148% of their measured size. Differences between metals' self-diffusion were off by 0.50 eV, or 54% of their measured size. Most guests' measurements are of the triple product, which includes segregation, and were compared with the route's top over the guest in the perfect crystal. The median of three of our higher-energy boundaries stood for a polycrystal. Each was taken in its easiest direction, though a real polycrystal needs the harder ones too.", "clean_boundary": {"method": "r²SCAN", "crystal": "fcc", "sigma": 9, "disorientation_deg": 38.94, "energy_J_m2": 0.273, "excess_volume_A": 0.15, "work_of_separation_J_m2": 1.76, "roomiest_hole_radius_A": 2.2, "roomiest_hole_radius_in_the_bulk_A": 2.06, "repeat_in_coincidence_cells": 1, "found_by": "A search of 22,311 trials on interatomic potentials, ranked by the learned PET-MAD, varied the grains' slide, the boundary's number of atoms and its repeat, at the crystal's composition. r²SCAN relaxed the lowest candidates, and this is the lowest of those that ended soundly, or the simplest that ties with it."}, "in_the_perfect_crystal": [{"defect": "C on a site", "searched": {"PET-MAD": {"starts": 5, "forms": 2}, "r²SCAN": {"forms": 2}}, "forms": [{"form": "A", "C": {"neighbours_A": {"Au": [2.07, 2.12, 2.12, 2.13, 2.13]}, "next_atom_beyond_those_A": 3.44, "Voronoi_volume_A3": 12.8, "from_the_nearest_Au_site_A": 1.85, "Bader_charge_e": -0.42}, "over_the_lowest_form_eV": {"r²SCAN": 0.0}}], "lowest_form_over_the_lowest_state_of_C_here_eV": {"r²SCAN": 0.23, "PBEsol": 0.26, "RPBE": 0.13}}, {"defect": "C as an interstitial", "searched": {"PET-MAD": {"starts": 23, "forms": 2, "paths": 8}, "r²SCAN": {"forms": 2, "paths": 1}}, "forms": [{"form": "A", "C": {"neighbours_A": {"Au": [2.03, 2.03, 2.03, 2.03]}, "next_atom_beyond_those_A": 3.43, "Voronoi_volume_A3": 12.5, "Bader_charge_e": -0.35}, "over_the_lowest_form_eV": {"r²SCAN": 0.0}}, {"form": "B", "C": {"neighbours_A": {"Au": [2.18, 2.18, 2.18, 2.18, 2.18, 2.18]}, "next_atom_beyond_those_A": 3.6, "Voronoi_volume_A3": 10.4, "Bader_charge_e": -0.49}, "over_the_lowest_form_eV": {"r²SCAN": 0.18}}], "lowest_form_over_the_lowest_state_of_C_here_eV": {"r²SCAN": 0.0, "PBEsol": 0.0, "RPBE": 0.0}, "main_hops": [{"hop": 1, "between_forms": ["A", "B"], "atoms_that_move_A": [["C", 1.78]], "C_at_the_top": {"neighbours_A": {"Au": [2.02, 2.03, 2.03]}, "next_atom_beyond_those_A": 2.61, "Voronoi_volume_A3": 11.8, "Bader_charge_e": -0.41}, "top_over_its_two_ends_eV": {"r²SCAN": [0.52, 0.35]}, "top_over_the_lowest_form_eV": {"r²SCAN": 0.52}}], "lowest_route_in_any_direction": {"hops_in_a_repeat": 2, "repeat_A": 2.91, "highest_hop": 1, "migration_barrier_eV": {"r²SCAN": 0.52, "PBEsol": 0.52, "RPBE": 0.49}}}], "at_the_boundary": [{"defect": "C on a site", "searched": {"PET-MAD": {"starts": 25, "forms": 9}, "r²SCAN": {"forms": 2}}, "forms": [{"form": "A", "C": {"height_A": 1.51, "neighbours_A": {"Au": [2.1, 2.13, 2.14, 2.15, 2.15]}, "next_atom_beyond_those_A": 3.49, "Voronoi_volume_A3": 12.8, "from_the_nearest_Au_site_A": 1.8, "Bader_charge_e": -0.43}, "over_the_lowest_form_eV": {"r²SCAN": 0.0}}], "lowest_form_over_the_lowest_state_of_C_here_eV": {"r²SCAN": 0.17, "PBEsol": 0.32, "RPBE": 0.08}}, {"defect": "C as an interstitial", "searched": {"PET-MAD": {"starts": 82, "forms": 42, "paths": 741}, "r²SCAN": {"forms": 16, "paths": 11, "further_tops_looked_at": 47}}, "forms": [{"form": "A", "C": {"height_A": 0.8, "neighbours_A": {"Au": [2.07, 2.1, 2.1, 2.18, 2.23]}, "next_atom_beyond_those_A": 3.45, "Voronoi_volume_A3": 12.3, "Bader_charge_e": -0.42}, "over_the_lowest_form_eV": {"r²SCAN": 0.0}}, {"form": "B", "C": {"height_A": 0.84, "neighbours_A": {"Au": [2.14, 2.17, 2.17, 2.19, 2.21]}, "next_atom_beyond_those_A": 2.76, "Voronoi_volume_A3": 11.8, "Bader_charge_e": -0.46}, "over_the_lowest_form_eV": {"r²SCAN": 0.03}}, {"form": "C", "C": {"height_A": 1.12, "neighbours_A": {"Au": [2.1, 2.12, 2.13, 2.18, 2.2]}, "next_atom_beyond_those_A": 3.05, "Voronoi_volume_A3": 11.9, "Bader_charge_e": -0.43}, "over_the_lowest_form_eV": {"r²SCAN": 0.04}}, {"form": "D", "C": {"height_A": 0.41, "neighbours_A": {"Au": [2.03, 2.03, 2.03, 2.04]}, "next_atom_beyond_those_A": 3.3, "Voronoi_volume_A3": 12.8, "Bader_charge_e": -0.34}, "host_atoms_well_off_their_sites": 3, "over_the_lowest_form_eV": {"r²SCAN": 0.06}}, {"form": "E", "C": {"height_A": 3.67, "neighbours_A": {"Au": [2.02, 2.05, 2.05, 2.06]}, "next_atom_beyond_those_A": 3.3, "Voronoi_volume_A3": 12.7, "Bader_charge_e": -0.35}, "over_the_lowest_form_eV": {"r²SCAN": 0.07}}, {"form": "F", "C": {"height_A": 2.75, "neighbours_A": {"Au": [2.1, 2.11, 2.18, 2.19, 2.22]}, "next_atom_beyond_those_A": 3.02, "Voronoi_volume_A3": 11.8, "Bader_charge_e": -0.42}, "host_atoms_well_off_their_sites": 1, "over_the_lowest_form_eV": {"r²SCAN": 0.14}}, {"form": "G", "C": {"height_A": 0.17, "neighbours_A": {"Au": [2.18, 2.18, 2.19, 2.19, 2.23, 2.24]}, "next_atom_beyond_those_A": 3.54, "Voronoi_volume_A3": 10.8, "Bader_charge_e": -0.5}, "over_the_lowest_form_eV": {"r²SCAN": 0.16}}, {"form": "H", "C": {"height_A": 0.43, "neighbours_A": {"Au": [2.07, 2.08, 2.08, 2.2, 2.22]}, "next_atom_beyond_those_A": 3.41, "Voronoi_volume_A3": 12.0, "Bader_charge_e": -0.42}, "over_the_lowest_form_eV": {"r²SCAN": 0.23}}, {"form": "I", "C": {"height_A": 0.69, "neighbours_A": {"Au": [2.01, 2.03, 2.03, 2.03]}, "next_atom_beyond_those_A": 3.26, "Voronoi_volume_A3": 12.6, "Bader_charge_e": -0.35}, "over_the_lowest_form_eV": {"r²SCAN": 0.4}}], "lowest_form_over_the_lowest_state_of_C_here_eV": {"r²SCAN": 0.0, "PBEsol": 0.0, "RPBE": 0.0}, "main_hops": [{"hop": 1, "between_forms": ["F", "F"], "atoms_that_move_A": [["Au", 1.47], ["Au", 1.47], ["Au", 1.42], ["C", 1.22]], "C_at_the_top": {"height_A": 2.78, "neighbours_A": {"Au": [2.13, 2.15, 2.17, 2.21, 2.32, 2.43]}, "next_atom_beyond_those_A": 3.51, "Voronoi_volume_A3": 11.3, "Bader_charge_e": -0.47}, "top_over_its_two_ends_eV": {"r²SCAN": [0.03, 0.03]}, "top_over_the_lowest_form_eV": {"r²SCAN": 0.17}}, {"hop": 2, "between_forms": ["F", "E"], "atoms_that_move_A": [["C", 1.27], ["Au", 0.9]], "C_at_the_top": {"height_A": 3.04, "neighbours_A": {"Au": [2.09, 2.1, 2.11, 2.14]}, "next_atom_beyond_those_A": 2.69, "Voronoi_volume_A3": 12.3, "Bader_charge_e": -0.4}, "top_over_its_two_ends_eV": {"r²SCAN": [0.08, 0.14]}, "top_over_the_lowest_form_eV": {"r²SCAN": 0.22}}, {"hop": 3, "between_forms": ["H", "G"], "atoms_that_move_A": [["C", 1.95]], "C_at_the_top": {"height_A": 0.07, "neighbours_A": {"Au": [2.06, 2.07, 2.1, 2.13]}, "next_atom_beyond_those_A": 2.54, "Voronoi_volume_A3": 11.7, "Bader_charge_e": -0.42}, "top_over_its_two_ends_eV": {"r²SCAN": [0.35, 0.43]}, "top_over_the_lowest_form_eV": {"r²SCAN": 0.58}}, {"hop": 4, "between_forms": ["I", "A"], "atoms_that_move_A": [["C", 1.59], ["Au", 0.87]], "C_at_the_top": {"height_A": 0.07, "neighbours_A": {"Au": [2.02, 2.04, 2.05, 2.3, 2.37]}, "next_atom_beyond_those_A": 3.35, "Voronoi_volume_A3": 12.1, "Bader_charge_e": -0.4}, "top_over_its_two_ends_eV": {"r²SCAN": [0.19, 0.59]}, "top_over_the_lowest_form_eV": {"r²SCAN": 0.59}}, {"hop": 5, "between_forms": ["C", "D"], "atoms_that_move_A": [["C", 1.81]], "C_at_the_top": {"height_A": 0.25, "neighbours_A": {"Au": [2.0, 2.01, 2.01]}, "next_atom_beyond_those_A": 2.5, "Voronoi_volume_A3": 12.7, "Bader_charge_e": -0.37}, "top_over_its_two_ends_eV": {"r²SCAN": [0.6, 0.58]}, "top_over_the_lowest_form_eV": {"r²SCAN": 0.64}}, {"hop": 6, "between_forms": ["I", "H"], "atoms_that_move_A": [["C", 1.84]], "C_at_the_top": {"height_A": 0.85, "neighbours_A": {"Au": [2.01, 2.03, 2.03, 2.22, 2.5]}, "next_atom_beyond_those_A": 3.22, "Voronoi_volume_A3": 12.0, "Bader_charge_e": -0.39}, "top_over_its_two_ends_eV": {"r²SCAN": [0.25, 0.42]}, "top_over_the_lowest_form_eV": {"r²SCAN": 0.65}}], "lowest_route_along_[1-10]": {"highest_hop": 2, "migration_barrier_eV": {"r²SCAN": 0.22, "PBEsol": 0.26, "RPBE": 0.22}}, "lowest_route_along_[22-1]": {"hops_in_a_repeat": 14, "repeat_A": {"[1-10]": 8.75, "[22-1]": 12.37}, "highest_hop": 6, "migration_barrier_eV": {"r²SCAN": 0.65, "PBEsol": 0.85, "RPBE": 0.56}}}], "result": {"in the perfect crystal": {"carried_in_r²SCAN_by": "C as an interstitial", "activation_energy_eV": {"r²SCAN": 0.52, "PBEsol": 0.52, "RPBE": 0.49}}, "along [1-10]": {"carried_in_r²SCAN_by": "C as an interstitial", "activation_energy_eV": {"r²SCAN": 0.22, "PBEsol": 0.26, "RPBE": 0.22}}, "along [22-1]": {"carried_in_r²SCAN_by": "C as an interstitial", "activation_energy_eV": {"r²SCAN": 0.65, "PBEsol": 0.85, "RPBE": 0.56}}, "segregation_energy_eV_negative_if_bound": {"r²SCAN": -0.53, "PBEsol": -0.7, "RPBE": -0.44}, "easiest_top_over_the_lowest_state_in_the_perfect_crystal_eV": {"r²SCAN": -0.32, "PBEsol": -0.44, "RPBE": -0.21}, "easiest_direction_less_the_perfect_crystal_eV": {"r²SCAN": -0.31, "PBEsol": -0.25, "RPBE": -0.27}, "agreement": "The methods agree on the sign. In r²SCAN, PBEsol and RPBE the activation energy is lower along the boundary. They span 0.06 eV, or 19% of the largest.", "with_the_segregation_energy_counted": {"about": "That difference plus the segregation energy is the change in the activation energy of the flux of C, while it's dilute and in equilibrium with the perfect crystal. A strongly bound one soon fills its sites, and then gains less.", "easiest_direction_less_the_perfect_crystal_eV": {"r²SCAN": -0.84, "PBEsol": -0.96, "RPBE": -0.71}, "agreement": "The methods agree on the sign. In r²SCAN, PBEsol and RPBE that flux has a lower activation energy along the boundary. They span 0.25 eV, or 26% of the largest."}, "log10_rates": {"about": "The common logarithm of (kT/h) exp(−E/kT), per second, with that activation energy as E. The prefactor is assumed, and entropies and correlation are left out, so it may be off by a few powers of ten.", "at_100_C": {"easiest direction": {"r²SCAN": 9.9, "PBEsol": 9.4, "RPBE": 9.9, "spread": 0.5}, "perfect crystal": {"r²SCAN": 5.9, "PBEsol": 5.9, "RPBE": 6.3, "spread": 0.4}}, "at_400_C": {"easiest direction": {"r²SCAN": 11.5, "PBEsol": 11.2, "RPBE": 11.5, "spread": 0.3}, "perfect crystal": {"r²SCAN": 9.3, "PBEsol": 9.3, "RPBE": 9.5, "spread": 0.2}}}}, "structures": {"of": "C as an interstitial, at the boundary, relaxed in r²SCAN", "cell_A": [[8.7493, 0.0, 0.0], [0.0, 12.3734, 0.0], [0.0, 0.0, 24.6024]], "boundary_at_z_A": 12.3, "symbols": "Au Au Au Au Au Au Au Au Au Au Au Au Au Au Au Au Au Au Au Au Au Au Au Au Au Au Au Au Au Au Au Au Au Au Au Au Au Au Au Au Au Au Au Au Au Au Au Au Au Au Au Au Au Au Au Au Au Au Au Au Au Au Au Au Au Au Au Au Au Au Au Au Au Au Au Au Au Au Au Au Au Au Au Au Au Au Au Au Au Au Au Au Au Au Au Au Au Au Au Au Au Au Au Au Au Au Au Au Au Au Au Au Au Au Au Au Au Au Au Au Au Au Au Au Au Au Au Au Au Au Au Au Au Au Au Au Au Au Au Au Au Au Au Au Au Au Au Au Au Au C", "lowest_form_A": [[2.19, 4.42, 0.0], [0.73, 6.77, 0.64], [0.73, 2.06, 1.28], [2.19, 9.0, 1.76], [0.73, 2.81, 22.84], [2.19, 8.25, 23.32], [2.19, 0.58, 23.96], [0.73, 10.61, 24.6], [5.1, 4.42, 0.0], [3.65, 6.77, 0.64], [3.65, 2.06, 1.28], [5.1, 9.0, 1.76], [3.65, 2.81, 22.84], [5.1, 8.25, 23.32], [5.1, 0.58, 23.96], [3.65, 10.61, 24.6], [8.02, 4.42, 0.0], [6.56, 6.77, 0.64], [6.56, 2.06, 1.28], [8.02, 9.0, 1.76], [6.56, 2.81, 22.84], [8.02, 8.25, 23.32], [8.02, 0.58, 23.96], [6.56, 10.61, 24.6], [2.18, 12.06, 2.28], [0.73, 4.62, 2.49], [0.74, 7.26, 3.47], [2.18, 2.44, 3.72], [0.72, 10.07, 3.99], [0.71, 0.34, 4.92], [2.19, 5.21, 4.9], [2.18, 7.94, 5.82], [0.71, 3.12, 6.15], [2.17, 10.67, 6.4], [2.17, 1.04, 7.41], [0.7, 5.86, 7.34], [0.71, 8.57, 8.16], [2.16, 3.78, 8.62], [0.7, 11.37, 8.78], [0.71, 1.61, 9.88], [2.14, 6.43, 9.8], [2.17, 9.55, 10.39], [0.67, 4.18, 11.11], [0.73, 11.74, 11.64], [2.19, 1.73, 12.37], [0.62, 8.54, 12.59], [2.15, 5.93, 12.87], [2.19, 10.77, 13.88], [0.74, 3.61, 13.95], [0.73, 0.7, 14.73], [2.18, 8.0, 14.93], [2.19, 5.32, 15.69], [0.73, 10.1, 16.22], [2.19, 2.61, 16.36], [2.2, 12.28, 17.22], [0.72, 7.23, 17.29], [0.72, 4.54, 18.13], [2.18, 9.32, 18.55], [0.74, 1.87, 18.78], [0.73, 11.47, 19.65], [2.17, 6.5, 19.75], [2.18, 3.86, 20.57], [0.72, 8.62, 20.92], [2.19, 1.08, 21.13], [2.18, 10.82, 22.09], [0.71, 5.83, 22.32], [5.1, 12.05, 2.28], [3.65, 4.62, 2.49], [3.65, 7.26, 3.47], [5.1, 2.44, 3.73], [3.63, 10.08, 3.98], [3.63, 0.34, 4.92], [5.1, 5.22, 4.9], [5.1, 7.96, 5.81], [3.64, 3.11, 6.16], [5.08, 10.68, 6.39], [5.08, 1.04, 7.42], [3.64, 5.87, 7.34], [3.64, 8.57, 8.16], [5.08, 3.79, 8.63], [3.61, 11.37, 8.79], [3.62, 1.62, 9.88], [5.1, 6.53, 9.9], [5.11, 9.52, 10.4], [3.63, 4.18, 11.11], [3.66, 11.74, 11.63], [5.11, 1.73, 12.38], [3.74, 8.5, 12.58], [5.1, 5.97, 12.82], [5.1, 10.72, 13.84], [3.65, 3.61, 13.95], [3.67, 0.7, 14.72], [5.11, 7.98, 14.94], [5.11, 5.31, 15.68], [3.65, 10.1, 16.21], [5.11, 2.61, 16.35], [5.11, 12.29, 17.23], [3.64, 7.23, 17.29], [3.64, 4.55, 18.13], [5.1, 9.32, 18.55], [3.65, 1.87, 18.77], [3.64, 11.48, 19.65], [5.09, 6.5, 19.76], [5.1, 3.85, 20.57], [3.64, 8.62, 20.92], [5.1, 1.08, 21.13], [5.1, 10.82, 22.09], [3.62, 5.83, 22.33], [8.01, 12.05, 2.28], [6.57, 4.62, 2.49], [6.57, 7.26, 3.47], [8.01, 2.44, 3.72], [6.55, 10.08, 3.99], [6.55, 0.35, 4.92], [8.02, 5.22, 4.9], [8.02, 7.95, 5.82], [6.55, 3.12, 6.18], [8.0, 10.68, 6.39], [8.0, 1.04, 7.42], [6.55, 5.87, 7.34], [6.55, 8.55, 8.16], [8.0, 3.79, 8.63], [6.53, 11.37, 8.78], [6.54, 1.62, 9.89], [7.93, 6.53, 9.91], [7.98, 9.52, 10.4], [6.53, 4.2, 11.1], [6.57, 11.74, 11.63], [8.03, 1.73, 12.38], [6.55, 8.46, 12.56], [7.98, 5.98, 12.82], [8.02, 10.73, 13.86], [6.57, 3.59, 13.95], [6.57, 0.66, 14.73], [8.0, 7.98, 14.95], [8.02, 5.31, 15.68], [6.56, 10.11, 16.22], [8.02, 2.61, 16.35], [8.04, 12.29, 17.23], [6.55, 7.23, 17.3], [6.56, 4.54, 18.13], [8.02, 9.32, 18.55], [6.57, 1.86, 18.78], [6.56, 11.47, 19.66], [8.0, 6.5, 19.75], [8.02, 3.85, 20.57], [6.55, 8.63, 20.92], [8.02, 1.08, 21.13], [8.02, 10.82, 22.09], [6.54, 5.83, 22.33], [2.16, 7.62, 11.5]], "top_of_the_easiest_route_A": [[2.19, 4.42, 0.0], [0.73, 6.77, 0.64], [0.73, 2.06, 1.28], [2.19, 9.0, 1.76], [0.73, 2.81, 22.84], [2.19, 8.25, 23.32], [2.19, 0.58, 23.96], [0.73, 10.61, 24.6], [5.1, 4.42, 0.0], [3.65, 6.77, 0.64], [3.65, 2.06, 1.28], [5.1, 9.0, 1.76], [3.65, 2.81, 22.84], [5.1, 8.25, 23.32], [5.1, 0.58, 23.96], [3.65, 10.61, 24.6], [8.02, 4.42, 0.0], [6.56, 6.77, 0.64], [6.56, 2.06, 1.28], [8.02, 9.0, 1.76], [6.56, 2.81, 22.84], [8.02, 8.25, 23.32], [8.02, 0.58, 23.96], [6.56, 10.61, 24.6], [2.17, 12.06, 2.28], [0.74, 4.62, 2.5], [0.74, 7.26, 3.46], [2.18, 2.46, 3.73], [0.71, 10.08, 3.97], [0.71, 0.36, 4.9], [2.19, 5.24, 4.95], [2.18, 7.95, 5.8], [0.71, 3.14, 6.17], [2.16, 10.7, 6.37], [2.16, 1.02, 7.4], [0.72, 5.87, 7.45], [0.72, 8.61, 8.11], [2.12, 3.7, 8.62], [0.69, 11.36, 8.78], [0.7, 1.55, 9.91], [3.12, 6.78, 10.24], [2.17, 9.49, 10.4], [0.78, 4.09, 11.13], [0.73, 11.66, 11.63], [2.18, 1.64, 12.44], [0.74, 8.41, 12.54], [2.2, 5.9, 12.85], [2.18, 10.65, 13.84], [0.72, 3.53, 13.97], [0.74, 0.59, 14.77], [2.19, 7.93, 14.9], [2.18, 5.27, 15.69], [0.73, 10.05, 16.2], [2.2, 2.56, 16.36], [2.2, 12.23, 17.25], [0.72, 7.21, 17.27], [0.72, 4.53, 18.13], [2.18, 9.3, 18.54], [0.74, 1.84, 18.77], [0.73, 11.46, 19.68], [2.17, 6.5, 19.74], [2.18, 3.86, 20.57], [0.72, 8.62, 20.92], [2.19, 1.07, 21.13], [2.18, 10.82, 22.1], [0.7, 5.83, 22.33], [5.09, 12.07, 2.27], [3.65, 4.63, 2.5], [3.66, 7.26, 3.46], [5.1, 2.46, 3.73], [3.63, 10.1, 3.97], [3.63, 0.36, 4.91], [5.1, 5.22, 4.92], [5.11, 7.96, 5.78], [3.63, 3.13, 6.17], [5.08, 10.71, 6.37], [5.09, 1.07, 7.43], [3.59, 5.93, 7.39], [3.64, 8.69, 8.08], [5.09, 3.71, 8.69], [3.62, 11.38, 8.79], [3.6, 1.56, 9.92], [6.25, 6.64, 10.14], [5.09, 9.5, 10.39], [3.66, 4.06, 11.19], [3.65, 11.67, 11.64], [5.11, 1.63, 12.42], [3.66, 8.42, 12.55], [5.13, 5.87, 12.87], [5.11, 10.63, 13.82], [3.65, 3.52, 13.98], [3.66, 0.58, 14.76], [5.12, 7.92, 14.9], [5.09, 5.27, 15.71], [3.65, 10.05, 16.2], [5.11, 2.55, 16.37], [5.12, 12.23, 17.26], [3.64, 7.22, 17.27], [3.63, 4.53, 18.13], [5.1, 9.3, 18.54], [3.66, 1.84, 18.78], [3.65, 11.45, 19.67], [5.09, 6.5, 19.74], [5.1, 3.85, 20.57], [3.64, 8.62, 20.92], [5.11, 1.07, 21.14], [5.1, 10.81, 22.1], [3.62, 5.82, 22.33], [8.01, 12.06, 2.28], [6.56, 4.62, 2.49], [6.57, 7.26, 3.46], [8.01, 2.46, 3.73], [6.55, 10.1, 3.96], [6.54, 0.37, 4.92], [8.03, 5.23, 4.9], [8.03, 7.96, 5.79], [6.56, 3.14, 6.19], [8.0, 10.7, 6.37], [8.0, 1.04, 7.42], [6.62, 5.9, 7.33], [6.55, 8.64, 8.09], [8.0, 3.79, 8.69], [6.54, 11.36, 8.78], [6.55, 1.54, 9.9], [9.05, 6.71, 10.2], [8.0, 9.45, 10.39], [6.64, 4.0, 11.23], [6.58, 11.66, 11.62], [8.02, 1.61, 12.45], [6.56, 8.36, 12.51], [8.04, 5.9, 12.82], [8.02, 10.63, 13.82], [6.56, 3.51, 14.02], [6.58, 0.56, 14.78], [8.02, 7.92, 14.89], [8.02, 5.27, 15.68], [6.57, 10.05, 16.2], [8.03, 2.56, 16.37], [8.04, 12.23, 17.25], [6.56, 7.22, 17.27], [6.56, 4.53, 18.13], [8.02, 9.3, 18.55], [6.57, 1.84, 18.78], [6.57, 11.45, 19.67], [8.0, 6.5, 19.74], [8.02, 3.86, 20.57], [6.55, 8.62, 20.92], [8.02, 1.07, 21.13], [8.02, 10.81, 22.1], [6.53, 5.83, 22.33], [4.61, 5.68, 9.26]]}, "run_times": ["search for forms and paths on the learned potential PET-MAD, 18 runs (108 to 151 atoms): 2 to 1,604 s each on 8 vCPUs (AMD EPYC, AMD EPYC 9755, Intel Xeon).", "search for forms and paths on the learned potential PET-MAD, 2 runs (108 to 151 atoms): 22 to 6,931 s each on 16 vCPUs (AMD EPYC, AMD EPYC 9755).", "force constants on the learned potential PET-MAD, from which DFT's optimiser starts, 11 runs (108 to 151 atoms): 50 to 268 s each on 8 vCPUs (AMD EPYC, AMD EPYC 9755, Intel Xeon).", "r²SCAN relaxations of forms, paths and saddles in the DFT code, 19 runs (108 to 151 atoms): 9 to 278 s each on one H100.", "r²SCAN single point, with a search for lower electronic states, in the DFT code, 21 runs (108 to 151 atoms): 35 to 59 s each on one H100.", "PBEsol stresses of the perfect crystal, for its lattice, in the DFT code (1 atoms): 5 s on 16 vCPUs (AMD EPYC).", "PBEsol single point, with a search for lower electronic states, in the DFT code, 11 runs (108 to 151 atoms): 20 to 28 s each on one H100.", "RPBE stresses of the perfect crystal, for its lattice, in the DFT code (1 atoms): 8 s on 16 vCPUs (AMD EPYC).", "RPBE single point, with a search for lower electronic states, in the DFT code, 11 runs (108 to 151 atoms): 13 to 33 s each on one H100.", "r²SCAN relaxations of forms, paths and saddles in the DFT code, 4 runs (108 to 109 atoms): 306 to 1,621 s each on 8 vCPUs (AMD EPYC 9755).", "r²SCAN single point, with a search for lower electronic states, in the DFT code (108 atoms): 30 s on one H200.", "PBEsol single point, with a search for lower electronic states, in the DFT code (108 atoms): 136 s on 16 vCPUs (AMD EPYC).", "RPBE single point, with a search for lower electronic states, in the DFT code (108 atoms): 125 s on 16 vCPUs (AMD EPYC)."]}